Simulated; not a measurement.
{"formula": "RbYFeBr6", "space_group": "C2", "property": "effective masses", "method": {"name": "r²SCAN+U+rVV10 without spin–orbit coupling or phonons, as the bare bands' conductivity masses, averaged over each edge's carriers at 300 K", "program": "The DFT code and BoltzTraP2 26.3.1"}, "notes": ["A carrier's mass is the harmonic mean over directions.", "The distance to the next band is the least at one k-point, among the states within 0.1 eV of the edge.", "The masses are averaged over magnetic domains.", "The moments are held in their order, which a real crystal may have lost at 300 K. Another order, even of nearly the same energy, can halve or double a heavy mass.", "Values are capped at 50 mₑ. A heavier mass is only rough, and the interpolation's noise can make it far too light.", "These masses can depend strongly on the U, and with the same U two codes differed by a quarter in one of our tests. Real carriers in such a crystal may hop as small polarons, which are left out.", "The remaining notes are on the crystal's structure and ground state.", "The crystal's structure is within 0.1 Å of space group P312.", "In our tests on five chlorides and bromides, the gap in r²SCAN with a U was up to 1.5 eV too narrow.", "r²SCAN+U+rVV10 can choose the wrong magnetic order, or give one to a crystal that really has none.", "With a U, an order of the d orbitals can distort a crystal far more than it really does."], "caution": "Some of these results are doubtful; see the notes after them.", "values": {"electron_mass_mₑ": "over 50", "electron_masses_by_direction_mₑ": {"along c": "over 50", "along b": "over 50", "along a": "over 50"}, "electron_density_of_states_mass_mₑ": 19, "effective_density_of_conduction_states_at_300_K_per_cm3": 2e+21, "distance_to_the_next_conduction_band_of_its_spin_eV": 0.22, "hole_mass_mₑ": "over 50", "hole_masses_by_direction_mₑ": {"along c": 20, "along b": "over 50", "along a": "over 50"}, "hole_density_of_states_mass_mₑ": 15, "effective_density_of_valence_states_at_300_K_per_cm3": 1.4e+21, "distance_to_the_next_valence_band_of_its_spin_eV": 0.34}, "structure": {"cell": {"a": 7.044, "b": 12.151, "c": 7.396, "beta": 90.39}, "sites": [["Rb", "2a", 0, 0, 0], ["Y", "2b", 0, 0.3316, 0.5], ["Fe", "2b", 0, 0.6673, 0.5], ["Br", "4c", 0.1297, 0.508, 0.7105], ["Br", "4c", 0.173, 0.8123, 0.7097], ["Br", "4c", 0.1971, 0.1828, 0.716]], "relaxed_in": "r²SCAN+U+rVV10 (U = 2.5 eV on Fe)", "starting_structure": "a calculated one from the Alexandria database"}, "ground_state": {"method": "r²SCAN+U+rVV10", "program": "dft", "energy_above_hull_meV_per_atom": 36, "magnetic_order": "antiferromagnetic", "kind_of_order_is_decided_in_this_method": false}, "notes_on_the_results": {"notes": ["Electrons: 96 mₑ along c, 950 along b and 1900 along a, with a harmonic mean of 250. Their density-of-states mass, with all bands and valleys, is 18.7 mₑ. At the edge's own wavevector, the next band of its spin lies 0.24 eV higher. Among the states within 0.1 eV of the edge, that vertical distance falls to about 0.22 eV.", "Holes: 19.9 mₑ along c, 290 along b and 300 along a, with a harmonic mean of 53. Their density-of-states mass, with all bands and valleys, is 14.7 mₑ. At the edge's own wavevector, the next band of its spin lies 0.41 eV lower. Among the states within 0.1 eV of the edge, that vertical distance falls to about 0.34 eV.", "The magnetic cell is twice as large as the crystal's primitive cell. That folds the bands, so the next band can be the same one, brought from another wavevector.", "The remaining notes are on the crystal's structure and ground state.", "The crystal's relaxation began in space group P312 with 9 atoms in the primitive cell, and didn't keep that symmetry.", "The magnetic order is undecided, since the lowest states are too close to rank with confidence. The spins lie 7.0 Å or more apart and hardly couple, so they would be paramagnetic at all but the lowest temperatures.", "The gap depends on the order: in r²SCAN+U+rVV10 and on the same k-points, another state, with a net moment of 4.0 μB per formula unit, has a gap that is 0.08 eV narrower."], "on_the_method": {"known_error": "We have no test on magnets or on bands as narrow as its electrons' and holes', whose masses depend strongly on the functional and the U, and whose real carriers often hop as small polarons."}}, "run_times": {"this_property": ["r²SCAN+U+rVV10 single point with band energies, 5 runs (18 atoms, 90 k-points, spin-polarised): from 92 s (bands at 1 k-point) to 5.9 min (bands at 320 k-points) on 16 vCPUs (Intel Xeon), summing to 14 min.", "BoltzTraP2, band interpolation and Boltzmann transport (18 atoms, 12 bands, 46 irreducible k-points): 5 s on 4 vCPUs (Intel Xeon).", "Together these used 3.7 vCPU-hours."]}}